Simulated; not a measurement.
{"formula": "In6IrSe2S", "space_group": "P1", "property": "orbital make-up of the electronic states", "method": {"name": "r²SCAN+rVV10, with Löwdin's projections of the states", "program": "our DFT code", "known_error": "In our tests on 61 crystals, our DFT code and VASP agreed within 0.05 eV on a centre and 1 point on a share nine times in ten, but another choice of orbitals often changes a share by 10 to 60% of itself, and typically moves a centre by 0.1 eV, or by 0.3 for an early metal's d and 0.7 for a metal's p."}, "notes": ["Our DFT code projects the states on free atoms' orbitals, made orthogonal by Löwdin's method, and our own script averages over energy, so counts and shares are approximate.", "A shell's centre is the mean energy of the middle 80% of its filled states, over all its element's atoms, and its marks are the means around their 10% and 90% points. Its count includes its share of the bonds, so a formally empty shell has one too.", "Energies are from the Fermi level, and states are counted down to −12 eV, or −17 for In 5s, In 5p, Se 4p and S 3p. A shell may have gaps between its marks, so its centre is a mean and needn't be a level. Weight in a distant band can pull a mark far out, and the centre too.", "Densities of states are of both spins, and are converged to about 5%, except beside narrow peaks and in dips. Those at the Fermi level are averaged over about 0.1 eV, so beside a steep edge they take in its tail.", "The rest of the states lies in shells that aren't named, such as most elements' outer s, or in no orbital, as between the atoms. Most metals' empty p shells aren't projected on, so their neighbours' counts and shares take in part of that weight.", "These states are calculated without spin–orbit coupling, which would split In 5p, Ir 5d and Se 4p."], "values": {"filled_shells": {"In 5s": {"electrons_per_atom": 1.3, "centre_eV": -5.18, "lower_mark_eV": -8.3, "upper_mark_eV": -1.3}, "In 5p": {"electrons_per_atom": 1.6, "centre_eV": null, "lower_mark_eV": null, "upper_mark_eV": -0.9}, "Ir 5d": {"electrons_per_atom": 8.2, "centre_eV": -2.52, "lower_mark_eV": -4.1, "upper_mark_eV": -1.5}, "Se 4p": {"electrons_per_atom": 4.5, "centre_eV": -3.24, "lower_mark_eV": -6.1, "upper_mark_eV": -1.4}, "S 3p": {"electrons_per_atom": 4.6, "centre_eV": -4.01, "lower_mark_eV": -6.4, "upper_mark_eV": -1.8}}, "states_at_the_fermi_level_per_eV_per_atom": 0.25, "mean_states_per_eV_per_atom_in_ranges_from_the_fermi_level": {"−1.5 to 0 eV": 0.31, "−0.3 to 0 eV": 0.22, "0 to 0.3 eV": 0.21, "0 to 1.5 eV": 0.26}, "shares_at_the_fermi_level_percent": {"In 5p": 38, "In 5s": 26, "Ir 5d": 16, "Se 4p": 10, "S 3p": 5, "the rest": 5}, "states_at_the_fermi_level_per_eV_per_atom_of_its_element": {"In 5s": 0.11, "In 5p": 0.16, "Ir 5d": 0.39, "Se 4p": 0.13, "S 3p": 0.12}}, "structure": {"cell": {"a": 6.523, "b": 6.718, "c": 7.657, "alpha": 104.98, "beta": 98.49, "gamma": 118.76}, "sites": [["In", "1a", 0, 0, 0], ["In", "1a", 0.0076, 0.3456, 0.4286], ["In", "1a", 0.3634, 0.9769, 0.3248], ["In", "1a", 0.4192, 0.4727, 0.9229], ["In", "1a", 0.4986, 0.0811, 0.9335], ["In", "1a", 0.7602, 0.7935, 0.4397], ["Ir", "1a", 0.6638, 0.9243, 0.1609], ["Se", "1a", 0.4711, 0.4316, 0.5488], ["Se", "1a", 0.9083, 0.2299, 0.7506], ["S", "1a", 0.1595, 0.796, 0.5649]], "relaxed_in": "r²SCAN+rVV10", "starting_structure": "a calculated one from the Alexandria database"}, "ground_state": {"method": "r²SCAN+rVV10", "program": "our DFT code", "energy_above_hull_meV_per_atom": 126, "magnetic_order": "none"}, "notes_on_the_results": {"notes": ["Part of In 5p lies far down, among the s bands, which pull its lower mark down to −11.0 eV, and can pull its centre too, which comes out at −3.93 eV, so neither is given as a value.", "Within 1.5 eV of the Fermi level the density of states, per eV and atom and averaged over about 0.1 eV, is highest (0.48) at +1.00 eV. Within 1.5 eV of the Fermi level it is lowest (0.066) at +0.60 eV."]}, "run_times": {"this_property": ["Our DFT code, r²SCAN+rVV10 single point with density of states (10 atoms, 245 k-points, 1,440-point k-mesh for the density of states): 2.8 min on 16 vCPUs (AMD EPYC)."]}}